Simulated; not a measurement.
{"formula": "Ca3AgSn3Bi2", "space_group": "P-62m", "property": "Mössbauer parameters", "of": {"nucleus": "119Sn"}, "method": {"name": "r²SCAN+rVV10", "program": "dft", "known_error": "In our tests its isomer shifts missed 27 measured ones by 0.12 mm/s on average, and its splittings were typically a quarter off, and too large for tin(II)."}, "notes": ["The parameters are for atoms at rest. Velocities are for the γ ray of 23.87 keV. The splitting has the sign of eQVzz, for the excited level's tabulated quadrupole moment Q of −132 mb (Stone, IAEA, INDC(NDS)-0833, 2021).", "The isomer shift is against CaSnO₃ or SnO₂, from the density at the nucleus by a straight line that is fitted to the measured shifts of 27 sites. How well it ranks similar crystals hasn't been tested.", "Spin–orbit coupling is left out, which can move the gradients at and beside Sn and Bi. In our tests it moved some heavy elements' by next to nothing, and Bi's in Bi₂Se₃ by over half."], "values": {"sites": {"Sn": {"isomer_shift_mm_per_s": 2.45, "quadrupole_splitting_mm_per_s": 1.02, "Vzz_1e21_V_per_m2": -11.3, "asymmetry": 0.74, "Vzz_axis": "along c"}}}, "structure": {"cell": {"a": 8.14, "c": 4.416}, "sites": [["Ca", "3f", 0.3915, 0, 0], ["Ag", "1a", 0, 0, 0], ["Sn", "3g", 0.7685, 0, 0.5], ["Bi", "2d", "1/3", "2/3", 0.5]], "relaxed_in": "r²SCAN+rVV10", "starting_structure": "a calculated one from the Alexandria database"}, "ground_state": {"method": "r²SCAN+rVV10", "program": "dft", "energy_above_hull_meV_per_atom": 64, "magnetic_order": "none"}, "notes_on_the_results": {"notes": ["By Löwdin's projections, Sn's valence shell holds 1.61 s and 2.84 p electrons, of which the p orbital along the axis of Vzz holds 1.11 electrons, and the two across it 0.86 each on average. These counts move charge from anions to cations, so they compare only between sites with like neighbours, and to about 0.03 electron. In our tests such counts followed large changes of a gradient, but not always those of about 10%. In a few test crystals an s electron was worth about +3.6 mm/s of shift, and a p electron −0.4."]}, "run_times": {"this_property": ["r²SCAN+rVV10 single point with electric field gradients, 2 runs (9 atoms): 12 s (960 k-points) and 15 s (1,900 k-points) on 16 vCPUs (AMD EPYC).", "r²SCAN+rVV10 single point (9 atoms, 396 k-points): 62 s on 4 vCPUs (Intel Xeon).", "Together these used 11 vCPU-minutes."]}}